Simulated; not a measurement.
{"material": "amorphous Ge₅₀Te₅₀", "family": "selector and phase-change alloys", "design": {"base": "Ge", "second": "Te", "second_percent": 50, "third": null, "third_percent": 0, "fourth": null, "fourth_percent": 0}, "nominal_atomic_percent": {"Ge": 50.0, "Te": 50.0}, "method": "One cell of this glass, which learned potentials quenched from the melt and DFT then relaxed. One cell's values scatter about the glass's. The melts were cooled under a load, which was chosen to bring six trial glasses near their measured densities. So fast a quench leaves more disorder than a real glass has, and the composition may really crystallise or unmix. VASP then calculated the cells in r²SCAN+rVV10 at one k-point, without spin. A learned potential proposes how the ions follow a strain or a field, and directions in which it slides are pinned. That can leave one cell's modulus a fifth too high. The moduli are Voigt's averages, an upper bound. Neighbours are counted within 0.4 Å of the sum of their covalent radii but not across four-membered rings, and their means are over the atoms. The mean bond length averages each kind of bond's median. The formation energy is from the elements' crystals and molecules, with no correction. The electrons' responses are plain r²SCAN's. The spectrum is of independent electrons on a finer mesh, with the empty bands raised by HSE06's shift. Tauc's line is fitted where α is 100,000 to 400,000 per cm. The index is at 1550 nm, from that spectrum alone. The index leaves out the defects' absorption, below the Tauc gap or under 0.25 eV in r²SCAN. A nearly gapless cell's index can be a fifth from the others'.", "check_against_measurements": {"summary": "Against measurements on chalcogenide films and glasses, this method's mean error, and its root-mean-square error in a change, were: density 3% low and 4% (32 cases, and 1 with no value); Young's modulus 14% low and 20% (32 cases); index 7% high and 11% (18 cases); dielectric constant κ 4% high and 24% (8 cases, and 2 with no value); Tauc gap 22% low and 29% (27 cases). Over amorphous materials of all sorts, they were 1% high and 2% for 50 bond lengths, and 1% high and 13% for 53 coordination numbers. Between like materials the Tauc gap did no better than predicting no change. There were too few cases to judge dielectric constant κ. No formation energy or thermal conductivity was compared.", "properties": {"density": {"bar": "met", "least_change_taken_as_resolved": "10%"}, "Young's modulus": {"bar": "missed, with an error in a change of 20%, against a bar of 13% and 44% for predicting no change", "least_change_taken_as_resolved": "22%"}, "refractive index": {"bar": "missed, with an error in a change of 11%, against a bar of 3.5% and 22% for predicting no change", "least_change_taken_as_resolved": "13%"}, "mean bond length": {"bar": "missed, with an error in a change of 2.7% among films, against a bar of 2% and 22% for predicting no change", "least_change_taken_as_resolved": "4%"}, "mean coordination number": {"bar": "missed, with an error in a change of 13% (15% among films), against a bar of 10% and 69% for predicting no change", "least_change_taken_as_resolved": "17%"}}, "failed": {"Tauc gap, between like materials": "an error in a change of 29%, against a bar of 9% and 24% for predicting no change"}}, "atoms_in_the_cell": {"Ge": 50, "Te": 50}, "density_g_per_cm3": 5.599, "youngs_modulus_gpa": 34.095, "mean_coordination": 2.94, "mean_bond_length_angstrom": 2.688, "formation_energy_ev_per_atom": 0.064, "bulk_modulus_gpa": 24.178, "shear_modulus_gpa": 13.476, "failures": [], "structure_from_the_learned_potential": {"cubic_cell_side_angstrom": 14.324, "positions_angstrom": {"Ge": [[14.135, 11.628, 4.895], [3.926, 4.893, 2.368], [6.979, 0.092, 4.922], [4.267, 12.801, 12.5], [1.174, 8.979, 12.096], [3.099, 13.137, 2.925], [1.202, 5.468, 6.36], [12.726, 7.418, 8.553], [0.341, 4.422, 11.913], [3.885, 5.139, 14.015], [8.858, 2.15, 9.325], [3.754, 5.204, 10.358], [5.242, 11.819, 2.173], [8.79, 13.202, 12.411], [5.672, 8.963, 7.261], [13.031, 6.409, 0.616], [1.807, 2.182, 5.633], [1.994, 13.937, 13.02], [12.334, 0.793, 2.174], [3.306, 8.81, 10.742], [12.863, 3.602, 8.647], [0.503, 6.923, 2.408], [6.787, 5.249, 7.757], [12.223, 11.23, 13.165], [13.169, 13.974, 10.154], [7.866, 5.401, 11.867], [4.443, 2.622, 3.445], [7.388, 7.627, 8.39], [5.893, 8.107, 4.92], [9.239, 13.236, 3.797], [6.42, 1.248, 0.674], [7.028, 5.394, 2.41], [9.411, 4.846, 1.605], [11.406, 7.27, 4.555], [3.43, 12.19, 6.52], [9.999, 9.416, 10.37], [10.934, 6.488, 6.973], [1.535, 0.914, 7.783], [2.448, 12.01, 8.966], [11.273, 12.756, 8.685], [9.543, 8.581, 0.911], [13.18, 9.627, 11.323], [2.123, 10.021, 14.244], [11.341, 2.67, 13.006], [12.545, 10.759, 2.84], [5.247, 4.364, 5.852], [12.322, 0.345, 5.764], [10.595, 9.189, 3.125], [6.262, 13.375, 8.904], [6.312, 9.682, 3.062]], "Te": [[4.749, 11.041, 10.518], [11.088, 12.206, 5.938], [8.778, 12.285, 9.805], [11.125, 12.703, 1.692], [13.202, 9.365, 0.596], [10.306, 4.042, 11.062], [4.158, 0.177, 5.204], [6.951, 7.981, 1.114], [13.532, 3.449, 14.232], [4.827, 10.72, 14.088], [13.989, 7.916, 4.757], [6.418, 4.141, 13.934], [0.086, 14.154, 3.848], [0.747, 12.251, 11.328], [3.528, 0.135, 9.336], [10.056, 6.379, 13.873], [3.17, 3.77, 7.463], [3.848, 6.504, 4.714], [2.746, 8.315, 1.832], [4.716, 7.093, 12.249], [7.45, 13.015, 1.42], [6.968, 1.185, 7.378], [11.606, 5.086, 3.088], [3.733, 1.178, 1.257], [7.95, 6.525, 4.819], [7.636, 8.267, 10.902], [9.099, 4.084, 7.365], [9.66, 2.366, 0.648], [0.338, 2.003, 9.902], [13.511, 9.939, 8.716], [10.583, 1.525, 4.126], [6.22, 0.199, 12.165], [1.338, 4.435, 2.83], [1.064, 6.625, 13.309], [8.552, 10.402, 4.241], [1.238, 12.343, 0.764], [6.055, 11.54, 6.731], [2.88, 3.358, 12.221], [7.087, 2.367, 3.38], [11.823, 7.301, 11.05], [3.302, 8.233, 8.109], [11.143, 1.169, 8.278], [9.619, 8.735, 7.57], [0.507, 5.931, 8.983], [6.187, 4.025, 10.049], [11.654, 0.12, 12.464], [0.177, 13.032, 7.505], [2.539, 10.728, 4.538], [13.65, 3.438, 6.043], [9.62, 10.338, 13.207]]}}, "structure_relaxed_by_dft": {"cubic_cell_side_angstrom": 14.373, "positions_angstrom": {"Ge": [[13.875, 11.674, 4.482], [3.946, 4.806, 2.508], [7.311, 13.844, 3.994], [4.216, 12.789, 12.566], [1.276, 8.95, 12.03], [3.288, 13.027, 3.066], [1.228, 5.357, 6.612], [12.792, 7.17, 8.65], [0.288, 4.441, 11.907], [3.762, 5.142, 14.03], [8.665, 1.836, 9.374], [3.779, 5.136, 10.34], [5.16, 11.614, 2.053], [8.641, 13.313, 12.504], [5.698, 8.975, 7.382], [12.991, 6.54, 0.613], [1.816, 2.025, 5.698], [2.072, 14.03, 13.369], [12.484, 1.042, 2.007], [3.423, 8.811, 10.73], [12.455, 3.294, 8.752], [0.515, 7.022, 2.379], [6.834, 5.244, 7.812], [12.3, 11.345, 12.815], [13.149, 14.147, 10.659], [7.841, 5.322, 11.908], [4.511, 2.447, 3.638], [7.427, 7.624, 8.542], [5.935, 8.051, 5.055], [9.859, 13.776, 3.801], [6.309, 1.262, 0.635], [7.048, 5.372, 2.572], [9.462, 4.95, 1.725], [11.554, 7.474, 4.568], [3.514, 12.133, 6.59], [10.124, 9.442, 10.376], [10.992, 6.39, 6.905], [1.383, 0.833, 7.908], [2.412, 11.907, 8.955], [11.928, 12.901, 8.851], [9.414, 8.664, 0.877], [13.354, 9.644, 11.186], [2.204, 9.976, 14.236], [11.342, 3.072, 13.068], [12.331, 11.012, 2.504], [5.315, 4.298, 5.912], [12.709, 0.51, 5.787], [10.58, 9.281, 3.017], [6.382, 13.414, 8.997], [6.322, 9.65, 3.189]], "Te": [[4.736, 11.144, 10.472], [11.305, 12.388, 5.538], [8.785, 12.469, 9.978], [10.979, 13.071, 1.443], [13.271, 9.675, 0.372], [10.266, 4.254, 10.921], [3.996, 0.213, 5.553], [6.875, 7.938, 1.246], [13.569, 3.669, 0.052], [4.918, 10.595, 13.969], [14.135, 8.16, 4.683], [6.33, 4.065, 13.948], [0.092, 14.286, 3.646], [0.536, 12.48, 11.721], [3.396, 0.038, 9.411], [9.948, 6.421, 13.971], [3.229, 3.632, 7.543], [3.872, 6.434, 4.815], [2.837, 8.249, 1.778], [4.77, 7.024, 12.211], [7.285, 13.037, 1.37], [7.113, 0.954, 7.316], [11.787, 5.262, 3.062], [3.705, 1.19, 1.39], [8.078, 6.558, 4.867], [7.797, 8.262, 11.086], [9.179, 4.044, 7.613], [9.666, 2.527, 0.644], [0.118, 1.965, 10.005], [13.525, 9.736, 8.551], [10.886, 1.803, 4.151], [6.069, 0.3, 12.27], [1.274, 4.502, 2.89], [1.059, 6.659, 13.295], [8.587, 10.562, 4.179], [1.487, 12.29, 1.023], [6.167, 11.549, 6.864], [2.814, 3.334, 12.18], [7.161, 2.192, 3.455], [11.935, 7.376, 11.181], [3.251, 8.36, 8.105], [11.02, 1.027, 8.122], [9.666, 8.688, 7.647], [0.705, 5.964, 9.218], [6.244, 3.92, 10.068], [11.402, 0.474, 12.511], [0.049, 13.001, 7.489], [2.656, 10.753, 4.58], [13.537, 3.556, 6.251], [9.517, 10.455, 13.314]]}}, "run_times": ["melt and quench on a learned NEP in LAMMPS, and an anneal on PET-MAD-S 1.6, 6 runs (100 atoms): 728 to 1,445 s each on 4 vCPUs (AMD EPYC, Intel Xeon).", "r²SCAN+rVV10 relaxation in VASP, 6 runs (100 atoms): 580 to 1,070 s each on 16 vCPUs (AMD EPYC, Intel Xeon).", "r²SCAN response to a field in VASP, 2 runs (100 atoms): 2,903 to 3,787 s each on 16 vCPUs (AMD EPYC).", "r²SCAN+rVV10 force constants in VASP, 2 runs (100 atoms): 477 to 485 s each on 16 vCPUs (AMD EPYC, Intel Xeon).", "r²SCAN+rVV10 elastic constants in VASP, 6 runs (100 atoms): 904 to 1,262 s each on 16 vCPUs (AMD EPYC).", "HSE06 levels in VASP, 4 runs (100 atoms): 164 to 262 s each on 16 vCPUs (AMD EPYC, Intel Xeon).", "r²SCAN optical spectrum in VASP, 4 runs (100 atoms): 359 to 683 s each on 16 vCPUs (AMD EPYC).", "r²SCAN response to a field in VASP, with no result, 2 runs: 55 to 147 s each on 16 vCPUs (AMD EPYC, Intel Xeon)."]}